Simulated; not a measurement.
{"material": "R-3m Bi(01-12) on Cmcm ZrSi₂(010)", "family": "joints between two conductors", "design": {"substrate": "ZrSi2", "film": "Bi", "fit": 1}, "method": "One abrupt interface between two stoichiometric slabs in vacuum, at 0 K, with the film strained to the substrate. Indices are on the axes of each space group's standard setting. Each crystal was relaxed beforehand in r²SCAN+rVV10 in VASP. The learned potential PET-MAD ranked its faces and endings, and with D3 chose the arrangement, and but for magnetic metals and some other magnets set the film's thinning and inner displacements and each slab's far face, which DFT holds as they are. r²SCAN+rVV10 in our DFT code (PAW, 480 eV, dipole correction) relaxed up to 6 Å on each side of the interface, and the same atoms of each slab alone, for up to three pairs of endings. The values are those of the pair with the highest work of separation less the cost of its two cuts, which is the potential's less what the bare slabs gain in DFT.", "check_against_measurements": {"summary": "The works were compared with published values for 30 pairs. The 6 pairs of solid elements, whose values rest on estimated surface energies, were 0.27 J/m² off (root mean square), but the 24 of a metal on a carbide, nitride or boride, mostly measured as liquid drops and then raised by 28% (the median by which the solid metals' calculated surface energies exceed their liquids' measured surface tensions), were 1.3 J/m² too high on average, and their differences hardly beat predicting none (1.15 against 1.26 J/m²). The work functions of 41 faces, nearly all of elements, were 0.31 eV off, and 0.11 eV too low on average. Works between other compounds, and the distance, are unchecked. About a fifth of the library was added after this comparison: most of its magnets, ordered alloys and semimetals, every crystal of over 24 atoms, and those with Pr, Nd or a noble gas.", "properties": {"work of separation": {"bar": "missed, with an error in a change of 1.18 J/m², against a bar of 0.45 and 1.44 for predicting no change", "least_change_taken_as_resolved": "1.45 J/m²"}, "contact potential": {"bar": "missed, with an error in a change of 0.41 eV, against a bar of 0.30 and 0.82 for predicting no change", "least_change_taken_as_resolved": "0.45 eV"}}}, "warnings": ["So thin a slab of Bi(01-12) tends to pair its four planes into two bilayers, and then lacks the bulk's interior.", "Nothing tests how far the two crystals would react in time, or whether this interface could be grown. Other faces, endings or oxygen contents can give very different values."], "caution": "Some of these results are doubtful; see the notes after them.", "substrate": {"formula": "ZrSi2", "space_group": "Cmcm", "lattice_lengths_A": [3.682, 14.811, 3.664], "face": "(010)", "cells_in_the_ending": 1, "outer_planes_before_relaxing": "Zr, Si at 0.8 Å, Si at 2.3 Å", "on_the_relaxed_bare_face": "each element's outermost atom lies at a depth of 0.0 Å for Si and 0.7 Å for Zr", "bare_work_function_eV": 4.31}, "film": {"formula": "Bi", "space_group": "R-3m", "lattice_lengths_A": [4.524, 4.524, 12.052], "face": "(01-12)", "cells_in_the_ending": 1, "outer_planes_before_relaxing": "Bi₂, Bi₂ at 3.4 Å", "note": "The lattice lengths are the unstrained crystal's, and the bare levels the strained film's.", "bare_work_function_eV": 4.15}, "fit": "5 cells of Bi(01-12) on 8 of ZrSi₂(010), with [21-3-2] along [101], in 107.9 Å² and 136 atoms; the film is strained by +2.5% and −2.9% in the plane and +0.4% along its normal", "values": {"work_of_separation_J_per_m2": 1.77, "shortest_distance_across_A": 2.81, "contact_potential_eV": -0.15}, "standard_errors": {"contact_potential_eV": 0.09}, "definitions": {"work_of_separation_J_per_m2": "The energy to part the interface into two relaxed slabs, with the film still strained.", "shortest_distance_across_A": "The shortest distance between an atom of the substrate and one of the film.", "contact_potential_eV": "The film's work function less the substrate's, on the bare faces that join.", "standard_errors": "Rough allowances for tied endings, a field in a slab, charge in r²SCAN's bands or a semimetal's gap on the k-mesh. They aren't statistical, and leave out the method's own error."}, "search": ["the learned potential PET-MAD, with D3's dispersion, relaxed 30 placings of 3 pairs of endings, and has a work of separation of 1.82 J/m² for this one", "ZrSi₂ ends, before relaxing and in one cell of its face, in Zr, Si at 0.8 Å, Si at 2.3 Å", "Bi ends, before relaxing and in one cell of its face, in Bi₂, Bi₂ at 3.4 Å"], "other_endings": ["in the same DFT with ZrSi₂ ending in Si, Zr at 0.8 Å, Si₂ at 2.9 Å, which ranks 0.66 J/m² behind: contact potential −0.17 eV and work of separation 1.20 J/m², with a bare work function of 4.32 eV for ZrSi₂ and Bi–Si nearest across (its joined cell's furthest atom, of Bi, moved 0.53 Å)", "in the same DFT with ZrSi₂ ending in Si₂, Zr at 2.1 Å, Si at 2.9 Å, which ranks 0.71 J/m² behind: contact potential −1.27 eV and work of separation 1.27 J/m², with a bare work function of 5.42 eV for ZrSi₂ and Bi–Si nearest across (its joined cell's furthest atom, of Bi, moved 0.88 Å)"], "bonding": "shortest distance across 2.81 Å (Bi–Si, the film's atom first); contacts within 1.17 times their covalent radii and 0.7 Å of both atoms' shortest: Bi–Si 1.9 per nm² at 2.81 Å, Bi–Zr 22.2 per nm² at 2.99–3.44 Å", "structure": {"cell_A": [[7.327, 7.364, 0.0], [-7.327, 7.364, 0.0], [0.0, 0.0, 38.4]], "symbols": "Si Si Zr Si Si Zr Si Si Zr Si Si Zr Si Si Zr Si Si Zr Si Si Zr Si Si Zr Si Si Zr Si Si Zr Si Si Zr Si Si Zr Si Si Zr Si Si Zr Si Si Zr Si Si Zr Si Si Zr Si Si Zr Si Si Zr Si Si Zr Si Si Zr Si Si Zr Si Si Zr Si Si Zr Si Si Zr Si Si Zr Si Si Zr Si Si Zr Si Si Zr Si Si Zr Si Si Zr Si Si Zr Bi Bi Bi Bi Bi Bi Bi Bi Bi Bi Bi Bi Bi Bi Bi Bi Bi Bi Bi Bi Bi Bi Bi Bi Bi Bi Bi Bi Bi Bi Bi Bi Bi Bi Bi Bi Bi Bi Bi Bi", "substrate_atoms": 96, "positions_from_the_learned_potential_A": [[-2.75, 5.52, 6.83], [-0.91, 3.68, 6.83], [-0.92, 5.52, 9.0], [-2.75, 3.68, 9.75], [-0.92, 7.36, 11.3], [-2.75, 5.52, 12.1], [-2.75, 7.36, 14.24], [-0.92, 5.52, 14.24], [-0.92, 3.7, 16.37], [-2.75, 5.53, 17.27], [-0.91, 5.52, 18.83], [-2.74, 7.39, 19.43], [-2.75, 9.2, 6.83], [-0.91, 7.36, 6.83], [-0.92, 9.2, 9.0], [-2.75, 7.36, 9.75], [-0.92, 11.05, 11.3], [-2.75, 9.21, 12.1], [-2.75, 11.05, 14.24], [-0.92, 9.21, 14.24], [-0.91, 7.34, 16.37], [-2.72, 9.2, 17.14], [-0.91, 9.21, 18.74], [-2.76, 11.02, 19.42], [0.91, 1.84, 6.83], [-4.58, 7.36, 6.83], [-4.58, 9.2, 9.0], [-6.41, 7.36, 9.75], [2.75, 3.68, 11.3], [0.92, 1.84, 12.1], [0.92, 3.68, 14.24], [-4.58, 9.21, 14.24], [-4.58, 7.35, 16.37], [0.89, 1.84, 17.14], [-4.58, 9.2, 18.57], [0.93, 3.65, 19.42], [0.91, 5.52, 6.83], [2.75, 3.68, 6.83], [2.75, 5.52, 9.0], [0.91, 3.68, 9.75], [2.75, 7.36, 11.3], [0.92, 5.52, 12.1], [0.92, 7.36, 14.24], [2.75, 5.52, 14.24], [2.75, 3.69, 16.36], [0.92, 5.52, 17.26], [2.75, 5.52, 18.83], [0.94, 7.39, 19.42], [0.91, 9.2, 6.83], [2.75, 7.36, 6.83], [2.75, 9.2, 9.0], [0.91, 7.36, 9.75], [2.75, 11.05, 11.3], [0.92, 9.21, 12.1], [0.92, 11.05, 14.24], [2.75, 9.21, 14.24], [2.75, 7.35, 16.36], [0.89, 9.21, 17.14], [2.75, 9.21, 18.57], [0.93, 11.03, 19.43], [0.91, 12.88, 6.83], [2.75, 11.05, 6.83], [-4.58, 5.52, 9.0], [0.91, 11.04, 9.75], [-4.58, 7.36, 11.3], [0.92, 12.89, 12.1], [-6.41, 7.36, 14.24], [-4.58, 5.52, 14.24], [2.75, 11.06, 16.36], [0.92, 12.88, 17.27], [-4.58, 5.52, 18.84], [-6.39, 7.39, 19.42], [4.57, 5.52, 6.83], [-0.91, 11.05, 6.83], [-0.92, 12.88, 9.0], [-2.75, 11.04, 9.75], [6.41, 7.36, 11.3], [4.58, 5.52, 12.1], [4.58, 7.36, 14.24], [-0.92, 12.89, 14.24], [-0.92, 11.07, 16.37], [4.58, 5.53, 17.26], [-0.92, 12.89, 18.83], [4.58, 7.39, 19.42], [4.57, 9.2, 6.83], [6.41, 7.36, 6.83], [-0.92, 1.84, 9.0], [4.58, 7.36, 9.75], [-0.92, 3.68, 11.3], [4.58, 9.21, 12.1], [-2.75, 3.68, 14.24], [-0.92, 1.84, 14.24], [6.42, 7.34, 16.37], [4.61, 9.2, 17.14], [-0.91, 1.84, 18.74], [-2.75, 3.66, 19.42], [1.2, 11.9, 31.57], [-0.17, 0.45, 31.5], [7.1, 7.56, 28.46], [1.32, 12.28, 28.49], [4.16, 6.1, 25.24], [-0.11, 0.53, 25.19], [6.72, 7.65, 22.04], [1.21, 12.58, 22.07], [-0.26, 7.48, 31.57], [-1.63, 10.76, 31.5], [-1.7, 10.51, 28.46], [-0.14, 7.86, 28.49], [-4.62, 9.08, 24.79], [-1.6, 10.81, 25.23], [-1.23, 10.74, 22.03], [-0.6, 7.67, 22.04], [-1.73, 3.06, 31.57], [-3.1, 6.34, 31.5], [-3.16, 6.09, 28.46], [-1.61, 3.44, 28.49], [1.28, 11.93, 25.23], [-3.11, 6.45, 25.2], [-3.04, 5.83, 22.05], [-1.23, 3.4, 22.05], [4.14, 6.01, 31.57], [2.76, 9.28, 31.5], [2.7, 9.04, 28.46], [4.25, 6.39, 28.49], [-0.24, 7.58, 25.26], [2.78, 9.3, 24.77], [2.76, 9.22, 21.35], [4.29, 5.84, 22.02], [-4.66, 8.95, 31.57], [1.3, 4.86, 31.5], [1.23, 4.62, 28.46], [-4.54, 9.33, 28.49], [-1.74, 3.11, 25.22], [1.33, 4.93, 25.21], [1.21, 5.21, 22.02], [-4.58, 9.2, 21.35]], "relaxed_positions_A": [[-2.75, 5.52, 6.83], [-0.91, 3.68, 6.83], [-0.92, 5.52, 9.0], [-2.75, 3.68, 9.75], [-0.92, 7.36, 11.3], [-2.75, 5.52, 12.1], [-2.75, 7.36, 14.24], [-0.92, 5.52, 14.24], [-0.92, 3.69, 16.38], [-2.75, 5.52, 17.24], [-0.91, 5.52, 18.8], [-2.74, 7.37, 19.46], [-2.75, 9.2, 6.83], [-0.91, 7.36, 6.83], [-0.92, 9.2, 9.0], [-2.75, 7.36, 9.75], [-0.92, 11.05, 11.3], [-2.75, 9.21, 12.1], [-2.75, 11.05, 14.24], [-0.92, 9.21, 14.24], [-0.92, 7.35, 16.39], [-2.75, 9.21, 17.16], [-0.92, 9.21, 18.74], [-2.76, 11.04, 19.44], [0.91, 1.84, 6.83], [-4.58, 7.36, 6.83], [-4.58, 9.2, 9.0], [-6.41, 7.36, 9.75], [2.75, 3.68, 11.3], [0.92, 1.84, 12.1], [0.92, 3.68, 14.24], [-4.58, 9.21, 14.24], [-4.58, 7.36, 16.37], [0.91, 1.84, 17.17], [-4.58, 9.2, 18.67], [0.92, 3.67, 19.43], [0.91, 5.52, 6.83], [2.75, 3.68, 6.83], [2.75, 5.52, 9.0], [0.91, 3.68, 9.75], [2.75, 7.36, 11.3], [0.92, 5.52, 12.1], [0.92, 7.36, 14.24], [2.75, 5.52, 14.24], [2.75, 3.68, 16.36], [0.92, 5.52, 17.23], [2.75, 5.52, 18.81], [0.93, 7.37, 19.44], [0.91, 9.2, 6.83], [2.75, 7.36, 6.83], [2.75, 9.2, 9.0], [0.91, 7.36, 9.75], [2.75, 11.05, 11.3], [0.92, 9.21, 12.1], [0.92, 11.05, 14.24], [2.75, 9.21, 14.24], [2.75, 7.36, 16.36], [0.91, 9.2, 17.16], [2.75, 9.21, 18.67], [0.91, 11.04, 19.46], [0.91, 12.88, 6.83], [2.75, 11.05, 6.83], [-4.58, 5.52, 9.0], [0.91, 11.04, 9.75], [-4.58, 7.36, 11.3], [0.92, 12.89, 12.1], [-6.41, 7.36, 14.24], [-4.58, 5.52, 14.24], [2.75, 11.05, 16.37], [0.92, 12.89, 17.24], [-4.58, 5.52, 18.81], [-6.41, 7.37, 19.45], [4.57, 5.52, 6.83], [-0.91, 11.05, 6.83], [-0.92, 12.88, 9.0], [-2.75, 11.04, 9.75], [6.41, 7.36, 11.3], [4.58, 5.52, 12.1], [4.58, 7.36, 14.24], [-0.92, 12.89, 14.24], [-0.91, 11.06, 16.39], [4.57, 5.53, 17.23], [-0.92, 12.89, 18.8], [4.58, 7.38, 19.44], [4.57, 9.2, 6.83], [6.41, 7.36, 6.83], [-0.92, 1.84, 9.0], [4.58, 7.36, 9.75], [-0.92, 3.68, 11.3], [4.58, 9.21, 12.1], [-2.75, 3.68, 14.24], [-0.92, 1.84, 14.24], [6.41, 7.35, 16.38], [4.59, 9.21, 17.17], [-0.92, 1.84, 18.77], [-2.75, 3.68, 19.45], [1.21, 11.9, 31.68], [-0.17, 0.45, 31.62], [7.1, 7.56, 28.57], [1.32, 12.28, 28.6], [4.16, 6.09, 25.35], [-0.13, 0.5, 25.3], [6.77, 7.68, 22.05], [1.23, 12.54, 22.06], [-0.26, 7.48, 31.68], [-1.63, 10.76, 31.62], [-1.7, 10.51, 28.57], [-0.14, 7.86, 28.6], [-4.63, 9.06, 25.17], [-1.59, 10.79, 25.32], [-1.29, 10.72, 22.03], [-0.54, 7.69, 22.03], [-1.73, 3.06, 31.68], [-3.1, 6.34, 31.62], [-3.16, 6.09, 28.57], [-1.61, 3.44, 28.6], [1.24, 11.97, 25.35], [-3.07, 6.41, 25.32], [-3.05, 5.87, 22.05], [-1.27, 3.36, 22.06], [4.14, 6.01, 31.68], [2.77, 9.28, 31.62], [2.7, 9.04, 28.57], [4.25, 6.39, 28.6], [-0.24, 7.59, 25.36], [2.8, 9.32, 25.13], [2.77, 9.22, 21.48], [4.27, 5.91, 22.04], [-4.66, 8.95, 31.68], [1.3, 4.86, 31.62], [1.24, 4.62, 28.57], [-4.54, 9.33, 28.6], [-1.71, 3.15, 25.33], [1.33, 4.92, 25.31], [1.23, 5.14, 22.03], [-4.6, 9.2, 21.48]], "largest_force_eV_per_A": 0.042}, "notes_on_the_results": {"warnings": ["Bi has few states at its Fermi level, which its faces, strain or doping can therefore move, and it's calculated without spin–orbit coupling. On this k-mesh its slab shows a gap of 0.17 eV, within which that level is unsure, and the standard errors allow half of it.", "Alone, the slab of ZrSi₂ has rearranged, moving an atom of Si by 1.4 Å. Its bare levels are that slab's, and the work is measured against it."]}, "run_times": ["structure search with the learned potential PET-MAD and D3 (136 atoms): 156 s on 16 vCPUs (AMD EPYC).", "r²SCAN+rVV10 relaxation of a slab in our DFT code, 7 runs (40 to 136 atoms): 32 to 305 s each on 16 vCPUs (AMD EPYC, Intel Xeon).", "r²SCAN+rVV10 single point of a slab in our DFT code, 3 runs (136 atoms): 425 to 448 s each on 60 vCPUs (AMD EPYC).", "r²SCAN+rVV10 single point of a slab in our DFT code, 4 runs (40 to 96 atoms): 87 to 191 s each on 16 vCPUs (AMD EPYC)."]}